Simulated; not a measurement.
{"formula": "TiPtGe", "space_group": "F-43m", "property": "relaxed structure and formation energy", "method": {"name": "r²SCAN", "program": "dft", "known_error": "On alloys and other crystals with few anions or none in our tests, it missed measured formation enthalpies by 0.05 eV per atom and volumes by 1.5% on average."}, "notes": ["A learned potential took the relaxation's first steps, and DFT finished it. No distortion of lower symmetry was looked for, except any that an order of spins or orbitals brings, so the crystal may be unstable against one.", "The values with spin–orbit coupling rest on a further run, with no atom moved. All the others leave it out.", "The hull is built from a list of measured and predicted phases of these elements, in the same method. Most of those were relaxed by a learned potential and then loosely by DFT, which in a few left the potential's cell as it was.", "In our tests the cohesive energies of 22 transition metals missed by 0.4 eV per atom on average, and a compound carries its elements' errors in proportion.", "The formation energy is relative to ω-Ti (lower in r²SCAN than its usual form), fcc Pt and diamond Ge.", "In an intermetallic compound, boride, carbide or silicide of a transition metal, the gap in r²SCAN can be too wide as well as too narrow.", "With spin–orbit coupling a gap in r²SCAN is usually too narrow, so it needn't be nearer the real one than the gap without."], "values": {"formation_energy_eV_per_atom": -0.974, "energy_above_hull_meV_per_atom": 0, "cohesive_energy_eV_per_atom": 5.72, "band_gap_eV": 1.09, "gap_is_direct": false, "least_direct_gap_eV": 1.98, "density_g_per_cm3": 9.97, "volume_Å3_per_atom": 17.53, "magnetic_order": "none", "formation_energy_with_spin_orbit_eV_per_atom": -0.973, "band_gap_with_spin_orbit_eV": 0.96, "least_direct_gap_with_spin_orbit_eV": 1.88, "dimensions_of_bonding": 3, "is_polar": false, "nearest_neighbours_Å": {"Pt–Ge": 2.58, "Ti–Pt": 2.58}, "neighbours": {"Ti": "4 Pt at 2.58 Å and 6 Ge at 2.97 Å", "Pt": "4 Ge at 2.58 Å and 4 Ti at 2.58 Å", "Ge": "4 Pt at 2.58 Å and 6 Ti at 2.97 Å"}, "lowest_mixture_of_other_formulas": [{"formula": "Ti5Ge4", "space_group": "Pnma", "share_of_atoms": 0.364, "formation_energy_eV_per_atom": -0.737, "structure_is_from": "the Materials Project"}, {"formula": "Ti3Pt5", "space_group": "Ibam", "share_of_atoms": 0.35, "formation_energy_eV_per_atom": -1.021, "structure_is_from": "the Materials Project"}, {"formula": "Pt2Ge3", "space_group": "Pnma", "share_of_atoms": 0.286, "formation_energy_eV_per_atom": -0.408, "structure_is_from": "the Materials Project"}], "energy_above_that_mixture_meV_per_atom": -232}, "structure": {"cell": {"a": 5.947}, "sites": [["Ti", "4a", 0, 0, 0], ["Pt", "4c", 0.25, 0.25, 0.25], ["Ge", "4b", 0.5, 0.5, 0.5]], "relaxed_in": "r²SCAN", "before_relaxation": {"source": "a calculated one from the Materials Project", "space_group": "F-43m", "cell": {"a": 5.948}, "sites": [["Ti", "4a", 0, 0, 0], ["Pt", "4c", 0.25, 0.25, 0.25], ["Ge", "4b", 0.5, 0.5, 0.5]]}}, "notes_on_the_results": {"notes": ["Learned potentials relaxed some other structures of this formula and put them higher, and DFT didn't calculate them. The nearest is in space group Pnma, and is estimated to lie about 130 meV per atom higher.", "The relaxed crystal is itself among the listed phases, one from the Materials Project, and the Materials Project or the COD lists a sample in its space group.", "No moments survive from a start with parallel spins.", "The band gap is indirect, from Γ to X. The least direct gap lies at a point near k = (0.38, 0.38, 0). Here k is in the reciprocal axes of the conventional cell."]}, "run_times": {"relaxation_and_ground_state": ["r²SCAN single point, 3 runs (3 atoms): from 2 s (5×5×5 k-mesh) to 11 s (6×6×6 k-mesh, spin-polarised) on 4 vCPUs, summing to 18 s.", "r²SCAN relaxation (3 atoms, 6×6×6 k-mesh, 4 steps): 11 s on 4 vCPUs (AMD EPYC).", "r²SCAN single point with band energies, 2 runs (3 atoms, 6×6×6 k-mesh): 3 s (bands at 15 k-points) and 4 s (bands at 46 k-points) on 4 vCPUs.", "r²SCAN+SOC single point with band energies, 2 runs (3 atoms, 5×5×5 k-mesh): 8 s (bands at 10 k-points) and 12 s (with a search for the band edges) on 4 vCPUs.", "Together these used 3.7 vCPU-minutes."]}}